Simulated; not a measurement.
{"formula": "Tl2ZnCl2F2", "space_group": "C2/m", "property": "relaxed structure and formation energy", "method": {"name": "r²SCAN+rVV10", "program": "our DFT code", "known_error": "On layered crystals in our tests, it missed measured formation enthalpies by 0.08 eV per atom and volumes by 1.9% on average. Its competing phases and elements may have used any of our builds. Put on one zero, their energies agreed within 0.13 meV per atom in nine of ten, but about one magnetic run in fifty ended in another state."}, "notes": ["A learned potential took the relaxation's first steps, and DFT finished it. No distortion of lower symmetry was looked for, except any that an order of spins or orbitals brings, so the crystal may be unstable against one.", "The values with spin–orbit coupling rest on a further run, with no atom moved. All the others leave it out. In our tests on six compounds, our DFT code and VASP differed by 0.01 eV per atom on average in the coupling's effect on the formation energy.", "The hull is built from a list of measured and predicted phases of these elements, in the same method. Most of those were relaxed by a learned potential and then loosely by DFT, which in a few left the potential's cell as it was.", "Without spin–orbit coupling, which lowers free atoms of Tl, Pb, Bi and Po, the cohesive energy is too high.", "The formation energy is relative to hcp Tl, hcp Zn, Cl₂ molecules and F₂ molecules.", "Our list of phases has no other structure of this formula, so none was compared.", "Without spin–orbit coupling, the gap in r²SCAN+rVV10 of a halide of Tl or Pb is typically about 10% too narrow.", "With spin–orbit coupling a gap in r²SCAN+rVV10 is usually too narrow, so it needn't be nearer the real one than the gap without."], "structure": {"cell": {"a": 12.24, "b": 3.692, "c": 7.612, "beta": 120.17}, "sites": [["Tl", "4i", 0.173, 0, 0.7102], ["Zn", "2a", 0, 0, 0], ["Cl", "4i", 0.447, 0, 0.7437], ["F", "4i", 0.1738, 0, 0.0561]], "relaxed_in": "r²SCAN+rVV10", "before_relaxation": {"source": "a calculated one from the Alexandria database", "space_group": "C2/m", "cell": {"a": 12.689, "b": 3.825, "c": 7.723, "beta": 119.74}, "sites": [["Tl", "4i", 0.1795, 0, 0.7157], ["Zn", "2a", 0, 0, 0], ["Cl", "4i", 0.4507, 0, 0.7471], ["F", "4i", 0.1717, 0, 0.0593]]}}, "values": {"formation_energy_eV_per_atom": -1.781, "energy_above_hull_meV_per_atom": 36, "cohesive_energy_eV_per_atom": 3.32, "band_gap_eV": 3.83, "gap_is_direct": false, "least_direct_gap_eV": 3.92, "density_g_per_cm3": 6.51, "volume_Å3_per_atom": 21.24, "magnetic_order": "none", "formation_energy_with_spin_orbit_eV_per_atom": -1.728, "band_gap_with_spin_orbit_eV": 3.68, "least_direct_gap_with_spin_orbit_eV": 3.77, "dimensions_of_bonding": 2, "is_polar": false, "nearest_neighbours_Å": {"Zn–F": 1.95, "Zn–Cl": 2.52, "Tl–F": 2.6}, "neighbours": {"Tl": "3 F (2 at 2.60 and 1 at 2.63 Å) and 1 Cl at 3.23 Å [TlF₃Cl, all to one side, with angles of 65, 71, 91 and 116°; 4 more Cl at 3.44 to 3.52 Å]", "Zn": "2 F at 1.95 Å (180° apart) and 4 Cl at 2.52 Å [ZnF₂Cl₄ octahedron, angles 86 to 94°]", "Cl": "2 Zn at 2.52 Å (94° apart) and 1 Tl at 3.23 Å", "F": "1 Zn at 1.95 Å and 3 Tl (2 at 2.60 and 1 at 2.63 Å)"}, "shortest_distances_of_other_pairs_Å": {"Tl–Tl": 3.69, "Zn–Zn": 3.69, "Tl–Zn": 3.75}, "lowest_mixture_of_other_formulas": [{"formula": "TlCl", "space_group": "Pm-3m", "share_of_atoms": 0.571, "formation_energy_eV_per_atom": -1.214, "structure_is_from": "the Materials Project"}, {"formula": "ZnF2", "space_group": "P4_2/mnm", "share_of_atoms": 0.429, "formation_energy_eV_per_atom": -2.619, "structure_is_from": "the Materials Project"}], "energy_above_that_mixture_meV_per_atom": 36}, "notes_on_the_results": {"notes": ["Through its 1 Cl and 3 F, Tl shares edges with 2 Tl and 2 Zn, and corners with 2 Tl (Tl–F–Tl 91°) and 1 Zn. Through its 4 Cl and 2 F, Zn shares edges with 4 Tl and 2 Zn, and corners with 2 Tl.", "The strongest bonds, judged by their lengths, form layers, and the shortest contact between those is Tl–Cl at 3.52 Å.", "No moments survive from a start with parallel spins.", "The band gap is indirect, from a point near k = (1.04, 0.24, −0.34) to a point near k = (0.8, 0, −0.66). The least direct gap lies at a point near k = (0.83, 0, −0.69). Here k is in the reciprocal axes of the conventional cell."]}, "run_times": {"relaxation_and_ground_state": ["The learned potential PET-MAD, first guess at the structure, which DFT may not use (7 atoms): 14 s on 4 vCPUs (AMD EPYC).", "Our DFT code, r²SCAN+rVV10 single point, 2 runs (7 atoms): 6 s (48 k-points) and 10 s (60 k-points, spin-polarised) on 4 vCPUs (Intel Xeon).", "Our DFT code, r²SCAN+rVV10 relaxation (7 atoms, 60 k-points, 8 steps): 16 s on 4 vCPUs (Intel Xeon).", "Our DFT code, r²SCAN+rVV10 relaxation (7 atoms, 288 k-points, 3 steps): 11 s on 16 vCPUs (Intel Xeon).", "Our DFT code, r²SCAN+rVV10 single point with band energies (7 atoms, 60 k-points, bands at 134 k-points): 7 s on 16 vCPUs (Intel Xeon).", "Our DFT code, r²SCAN+rVV10 single point with band energies, 2 runs (7 atoms, 60 k-points): 7 s (bands at 27 k-points) and 12 s (bands at 78 k-points) on 4 vCPUs (Intel Xeon).", "Our DFT code, r²SCAN+rVV10+SOC single point with band energies, 2 runs (7 atoms, 48 k-points): 11 s (bands at 14 k-points) and 16 s (with a search for the band edges over many further k-points) on 16 vCPUs (Intel Xeon).", "Together these used 16 vCPU-minutes."]}}